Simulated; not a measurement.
{"formula": "BiPdIn2S6", "space_group": "P2_1/m", "property": "plasma frequency and Fermi velocity", "method": {"name": "r²SCAN+rVV10", "program": "The DFT code and BoltzTraP2 26.3.1", "known_error": "In our tests on 28 metals, its plasma frequencies missed the measured ones by 13% in the median and were mostly too high, most of all in the magnets Fe and FeSn, at 1.7 and 2.6 times the measured."}, "notes": ["BoltzTraP2 interpolated the bands from 325 irreducible k-points. The sums over the Fermi surface are at 300 K, without spin–orbit coupling. The plasma frequency is Drude's, unscreened. All electrons are taken to have one mean free path λ, which isn't calculated. Correlations that make electrons heavier are left out."], "caution": "Some of these results are doubtful; see the notes after them.", "values": {"plasma_frequency_eV": 1.29, "rms_fermi_velocity_1e5_m_per_s": 4.21, "resistivity_times_mean_free_path_1e-16_ohm_m2": 124, "lowest_plasma_frequency_eV": 0.07, "highest_plasma_frequency_eV": 2.23, "resistivity_times_mean_free_path_along_best_axis_1e-16_ohm_m2": 41.6, "resistivity_times_mean_free_path_along_worst_axis_1e-16_ohm_m2": null}, "structure": {"cell": {"a": 11.337, "b": 3.844, "c": 12.471, "beta": 114.61}, "sites": [["Bi", "2e", 0.1018, 0.25, 0.3951], ["Pd", "2e", 0.5684, 0.25, 0.8912], ["In", "2e", 0.2208, 0.25, 0.7668], ["In", "2e", 0.4675, 0.25, 0.366], ["S", "2e", 0.3341, 0.25, 0.1349], ["S", "2e", 0.4177, 0.25, 0.6978], ["S", "2e", 0.6529, 0.25, 0.579], ["S", "2e", 0.6596, 0.25, 0.0962], ["S", "2e", 0.8713, 0.25, 0.4003], ["S", "2e", 0.9938, 0.25, 0.7676]], "relaxed_in": "r²SCAN+rVV10", "starting_structure": "a calculated one from the Open Quantum Materials Database"}, "ground_state": {"method": "r²SCAN+rVV10", "program": "dft", "energy_above_hull_meV_per_atom": 122, "magnetic_order": "none"}, "notes_on_the_results": {"notes": ["The plasma frequency is 2.23 eV along b, 0.16 along c and 0.07 normal to the bc plane, with a root mean square of 1.29. On their own k-mesh, these sums have 0.089 states per eV and atom at the Fermi level.", "The resistivity times λ is 41.6 × 10⁻¹⁶ Ω m² along b, 7600 along c and 44000 normal to the bc plane, with a harmonic mean of 124. A product of over 999 isn't given as a value, since it is only rough, and the k-mesh's noise can make it far too low.", "A plasma frequency under 0.2 eV may be mostly the k-mesh's noise.", "Its free electrons move almost only along one direction. Such a metal often opens a gap by a Peierls distortion, which needs a larger cell or less symmetry than the relaxation allows."]}, "run_times": {"this_property": ["r²SCAN+rVV10 single point with band energies, 5 runs (20 atoms, 90 k-points): from 19 s (bands at 46 k-points) to 46 s (bands at 320 k-points) on 16 vCPUs (AMD EPYC), summing to 2.8 min.", "BoltzTraP2, band interpolation and Boltzmann transport, 3 runs (20 atoms, 4 bands): from 2 s (46 irreducible k-points) to 3 s (325 irreducible k-points) on 4 vCPUs (AMD EPYC), summing to 7 s.", "Together these used 46 vCPU-minutes."]}}